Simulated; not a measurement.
{"formula": "RbScP2S6", "space_group": "Fdd2", "property": "relaxed structure and formation energy", "method": {"name": "r²SCAN+rVV10", "program": "dft"}, "notes": ["A learned potential took the relaxation's first steps, and DFT finished it. No distortion of lower symmetry was looked for, except any that an order of spins or orbitals brings, so the crystal may be unstable against one.", "The hull is built from a list of measured and predicted phases of these elements, in the same method. Most of those were relaxed by a learned potential and then loosely by DFT, which in a few left the potential's cell as it was.", "In our tests the cohesive energies of 22 transition metals missed by 0.4 eV per atom on average, and a compound carries its elements' errors in proportion.", "A label such as S1 counts that element's sites, in the structure's order.", "Our list of phases has no other structure of this formula, so none was compared.", "The gap in r²SCAN+rVV10 is typically 20 to 30% too narrow, by our tests."], "values": {"formation_energy_eV_per_atom": -1.034, "energy_above_hull_meV_per_atom": 11, "cohesive_energy_eV_per_atom": 4.09, "band_gap_eV": 2.88, "gap_is_direct": false, "least_direct_gap_eV": 2.89, "density_g_per_cm3": 2.22, "volume_Å3_per_atom": 28.77, "magnetic_order": "none", "dimensions_of_bonding": 3, "is_polar": true, "nearest_neighbours_Å": {"P–S": 2.02, "Sc–S": 2.56, "Rb–S": 3.23}, "neighbours": {"Rb": "8 S (6 at 3.23 to 3.50 and 2 at 3.94 Å) [4 more S at 4.67 to 4.78 Å]", "Sc": "6 S (2 at 2.56, 2 at 2.58 and 2 at 2.63 Å) [ScS₆ octahedron, angles 78 to 106°]", "P": "3 S (1 at 2.02 and 2 at 2.03 Å) and 1 P at 2.29 Å", "S1": "1 P at 2.02 Å, 1 Sc at 2.63 Å (P–S–Sc 84°) and 2 Rb at 3.50 and 3.94 Å", "S2": "1 P at 2.03 Å, 1 Sc at 2.58 Å (P–S–Sc 85°) and 1 Rb at 3.26 Å", "S3": "1 P at 2.03 Å, 1 Sc at 2.56 Å (P–S–Sc 111°) and 1 Rb at 3.23 Å"}, "shortest_distances_of_other_pairs_Å": {"Rb–P": 3.9}, "lowest_mixture_of_other_formulas": [{"formula": "RbScP2S7", "space_group": "C2", "share_of_atoms": 0.77, "formation_energy_eV_per_atom": -0.995, "structure_is_from": "OQMD"}, {"formula": "Rb3ScP2S8", "space_group": "P2_1", "share_of_atoms": 0.14, "formation_energy_eV_per_atom": -1.202, "structure_is_by_analogy": true}, {"formula": "Sc2S3", "space_group": "Fddd", "share_of_atoms": 0.05, "formation_energy_eV_per_atom": -2.215, "structure_is_from": "the Materials Project"}, {"formula": "P", "share_of_atoms": 0.04}], "energy_above_that_mixture_meV_per_atom": 11}, "structure": {"cell": {"a": 9.714, "b": 10.701, "c": 22.138}, "sites": [["Rb", "8a", 0, 0, 0], ["Sc", "8a", 0, 0, 0.3544], ["P", "16b", 0.0953, 0.4368, 0.6905], ["S", "16b", 0.0256, 0.2412, 0.3737], ["S", "16b", 0.0379, 0.2578, 0.6746], ["S", "16b", 0.068, 0.2085, 0.5234]], "relaxed_in": "r²SCAN+rVV10", "before_relaxation": {"source": "a guess, made by putting other elements into another crystal's structure, and relaxing or resizing it with learned potentials", "space_group": "Fdd2", "cell": {"a": 9.82, "b": 10.893, "c": 22.268}, "sites": [["Rb", "8a", 0, 0, 0], ["Sc", "8a", 0, 0, 0.3547], ["P", "16b", 0.0955, 0.4374, 0.6909], ["S", "16b", 0.0262, 0.2377, 0.3742], ["S", "16b", 0.0396, 0.2612, 0.6759], ["S", "16b", 0.0699, 0.2109, 0.5234]]}}, "notes_on_the_results": {"notes": ["Through its 6 S, Sc shares edges with 2 P, and corners with 2 P. Through its 3 S, P shares an edge with 1 Sc, and a corner with 1 Sc. That count leaves out Rb.", "The formation energy is relative to bcc Rb, hcp Sc (ferromagnetic in r²SCAN+rVV10, unlike the real metal; the moments lower that metal by about 40 meV per Sc atom), black P (measured enthalpies usually start from red P or else from white P, which lies higher) and orthorhombic S₈.", "The relaxed crystal is itself among the listed phases, one built by analogy with a form of NaScP₂S₆.", "No moments survive from a start with parallel spins.", "The band gap is indirect, from a point near k = (0.4, 0.4, 0) to a point near k = (0.61, 0.25, 0). At their nearest, the two edges' k-points lie 0.16 Å⁻¹ apart. The least direct gap lies at a point near k = (0.49, 0.37, 0). Here k is in the reciprocal axes of the conventional cell."], "on_the_method": {"known_error": "On compounds with a large volume per atom in our tests, it missed measured formation enthalpies by 0.06 eV per atom and volumes by 1.7% on average. Its competing phases and elements may have used any of our builds. Put on one zero, their energies agreed within 0.13 meV per atom in nine of ten, but about one magnetic run in fifty ended in another state."}}, "run_times": {"relaxation_and_ground_state": ["The learned potential PET-MAD, first guess at the structure, which DFT may not use (20 atoms): 11 s on 4 vCPUs (AMD EPYC).", "r²SCAN+rVV10 single point, 2 runs (20 atoms): 8 s (75 k-points) and 9 s (3×3×3 k-mesh, spin-polarised) on 16 vCPUs (AMD EPYC).", "r²SCAN+rVV10 relaxation (20 atoms, 3×3×3 k-mesh, 6 steps): 14 s on 16 vCPUs (AMD EPYC).", "r²SCAN+rVV10 single point with band energies, 3 runs (20 atoms, 25 k-points): from 15 s (bands at 30 k-points) to 18 s (bands at 38 k-points) on 16 vCPUs, summing to 49 s.", "Together these used 22 vCPU-minutes."]}}